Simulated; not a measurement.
{"formula": "ZnSnO3", "space_group": "R3c", "property": "second-order optical susceptibility", "method": {"name": "r²SCAN perturbation theory to third order, for the electrons at low frequency with the ions held", "program": "Our DFT code, with our own scripts for the figures over directions", "known_error": "In our tests on 17 crystals with gaps over 1.5 eV in r²SCAN, a main entry was typically 15% from the one measured with infrared light and at worst 3 times it, in NaNO₂, and small entries were far rougher."}, "notes": ["The response has local fields but no excitons, and keeps r²SCAN's own gap, which is about 2.0 eV on its k-mesh, though a mesh can miss the band edges.", "d is half of χ⁽²⁾, in Voigt's notation with x along a and z along c. Symmetry, and Kleinman's at low frequency, gives the entries that aren't listed, and all change sign in the inverted crystal.", "A powder's d is Kurtz and Perry's root mean square over orientations, which ignores phase matching. The largest d is a size, without its sign.", "r²SCAN can make the gap of an oxide of Zn far too narrow and the electrons' response too large, as in our tests it made ZnO's d₃₃ three times what Zu et al. (arXiv:2304.14532) measured.", "Where a cation has a lone pair, as Pb, Bi and Sn can, r²SCAN can greatly overstate the polar distortion, as it did in PbTiO₃ and Sn₂P₂S₆.", "The values leave out spin–orbit coupling.", "The remaining notes are on the crystal's structure and ground state.", "The gap of an oxide of Zn, Cd, In or tetravalent Sn in r²SCAN is often half the real one."], "caution": "The crystal's structure or ground state is in some doubt; see the notes after the results.", "values": {"powder_d_pm_per_V": 1.54, "largest_d_with_pump_and_harmonic_polarised_alike_pm_per_V": 2.12, "light_polarised_for_that_d": "at θ = 61° from z and φ = −30° from x", "d_pm_per_V": {"d31": 1.56, "d33": -0.78, "d22": 0.7}, "refractive_indices_for_light_polarised": {"across c": 2.091, "along c": 2.057}, "miller_ratio_pm_per_V": 0.042}, "structure": {"cell": {"a": 5.27, "c": 14.021}, "sites": [["Zn", "6a", 0, 0, 0], ["Sn", "6a", 0, 0, 0.2179], ["O", "18b", 0.0358, 0.3569, 0.2876]], "relaxed_in": "r²SCAN", "starting_structure": "a calculated one from the Materials Project"}, "ground_state": {"method": "r²SCAN", "program": "our DFT code", "energy_above_hull_meV_per_atom": 32, "magnetic_order": "none"}, "notes_on_the_results": {"notes": ["Miller's ratio is the powder's d over the cube of the mean linear susceptibility. The run bounds its own numerical error at 0.01 pm/V in an entry of d.", "The remaining notes are on the crystal's structure and ground state.", "Only estimates put some other structures of this formula higher, so one may still be lower. They rest partly on a stored DFT result in VASP's r²SCAN+rVV10, shifted by a fit to the scale of our DFT code's r²SCAN, and partly on a structure that a learned potential relaxed, and DFT didn't."]}, "run_times": {"this_property": ["Our DFT code, r²SCAN DFPT Raman tensors and χ⁽²⁾ with their ground state (10 atoms, 5×5×5 k-mesh, 6×6×6 k-mesh for the field's response in a reduced basis): 6.5 min on 16 vCPUs (AMD EPYC)."]}}